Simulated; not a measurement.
{"formula": "Y3RuSi3", "space_group": "C2/m", "property": "pair of antisites", "of": {"defect": "Ru and Si on each other's sites", "charge": 0}, "method": {"name": "r²SCAN supercell, relaxed in a fixed cell", "program": "dft", "known_error": "It wasn't checked against measurement; in our tests larger cells changed it by up to 0.52 eV, and may change it by more where the two atoms aren't neighbours or leave their sites."}, "notes": ["Two nearby atoms of unlike elements, from among Ru, Si and Y, were exchanged in a ferromagnetic supercell of 70 atoms that repeats every 10.6 Å, and all atoms were relaxed in the fixed cell.", "An element's sites are numbered in the order in which the structure lists them."], "caution": "The crystal's structure or ground state is in some doubt; see the notes after the results.", "structure": {"cell": {"a": 10.62, "b": 4.224, "c": 13.585, "beta": 111}, "sites": [["Y", "4i", 0.0213, 0, 0.3761], ["Y", "4i", 0.103, 0, 0.9209], ["Y", "4i", 0.2452, 0, 0.2279], ["Ru", "4i", 0.2525, 0, 0.5857], ["Si", "4i", 0.3601, 0, 0.4571], ["Si", "4i", 0.3901, 0, 0.9251], ["Si", "4i", 0.4475, 0, 0.7614]], "relaxed_in": "r²SCAN", "starting_structure": "a calculated one from the Alexandria database"}, "values": {"energy_to_exchange_two_nearby_atoms_eV": 2.48}, "ground_state": {"method": "r²SCAN", "program": "dft", "energy_above_hull_meV_per_atom": 0, "magnetic_order": "ferromagnetic", "kind_of_order_is_decided_in_this_method": false}, "notes_on_the_results": {"notes": ["The cheapest pair that stays exchanged is Ru–Si3 (2.54 Å), whose exchange takes 2.48 eV.", "The mean distance to the atoms that were nearest to each site goes from 2.43 to 2.47 Å with Si on Ru's site (3 Si and 1 Ru, which end at 2.35 to 2.54 Å) and from 2.52 to 2.40 Å with Ru on Si3's site (2 Si).", "It changes the crystal's net moment by −2.44 μB.", "A learned potential (PET-OMat) gave DFT its first guesses, and found no other low minimum by pushing the atoms around this pair, leaving aside any in which it goes back. Also relaxed: Ru–Si2 (4.31 Å), 0.59 eV higher; Ru–Si1 (2.39 Å), 0.69 eV higher; Ru–Si1 (2.41 Å), 0.77 eV higher; Si2–Y3 (4.95 Å), 4.27 eV higher; Si2–Y3 (5.01 Å) from a pushed guess, 4.30 eV higher; Si2–Y3 (5.01 Å) from its first guess, 4.48 eV higher; Si2–Y3 (4.88 Å), 4.73 eV higher. Part of that comparison is only on the relaxation's coarser k-points. Si2–Y3 (2.95 Å), Si3–Y3 (2.98 Å), Si2–Y2 (3.11 Å) and Si2–Y2 (2.95 Å) don't count, since on relaxing one of the two atoms goes back to its own site. Further pairs were relaxed only with that potential, which puts Si3–Y1 (2.92 Å), Ru–Y3 (3.29 Å), Si1–Y3 (2.91 Å) and 15 more higher, though it can misrank them.", "The remaining notes are on the crystal's structure and ground state.", "Learned potentials relaxed some other structures of this formula and put them higher, and DFT didn't calculate them, so one may still be lower.", "The magnetic order is undecided, since the lowest states are too close to rank with confidence. DFT often gives a metal weak moments that the real one lacks, so this one's may not be real."]}, "run_times": {"this_property": ["The learned potential PET-OMat, relaxations of a supercell with an antisite pair, 2 runs (70 atoms): 48 s (26 defect positions) and 55 s (3 defect positions) on 16 vCPUs (AMD EPYC).", "r²SCAN relaxation in a fixed cell, 16 runs (70 atoms, 18 k-points, spin-polarised): from 3.6 min (5 steps) to 30 min (25 steps) on 16 vCPUs, summing to 2.9 h.", "r²SCAN single point, 19 runs (spin-polarised): from 14 s (14 atoms, 90 k-points) to 17 min (70 atoms, 108 k-points) on 16 vCPUs, summing to 2.1 h.", "Together these used 81 vCPU-hours.", "Its runs, timed or not, include those on the perfect crystal."]}}